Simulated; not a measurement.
{"formula": "Ca6In2NS", "space_group": "Fm-3m", "property": "orbital make-up of the electronic states", "method": {"name": "r²SCAN+rVV10, with Löwdin's projections of the states", "program": "our DFT code", "known_error": "In our tests on 61 crystals, our DFT code and VASP agreed within 0.05 eV on a centre and 1 point on a share nine times in ten, but another choice of orbitals often changes a share by 10 to 60% of itself, and typically moves a centre by 0.1 eV, or by 0.3 for an early metal's d and 0.7 for a metal's p."}, "notes": ["Our DFT code projects the states on free atoms' orbitals, made orthogonal by Löwdin's method, and our own script averages over energy, so counts and shares are approximate.", "A shell's centre is the mean energy of the middle 80% of its filled states, over all its element's atoms, and its marks are the means around their 10% and 90% points. Its count includes its share of the bonds, so a formally empty shell has one too.", "What a shell has below the lowest energy that is counted, as in the 2s bands of N, O and F, is left out, so its count can be short.", "Energies are from the valence-band top, and states are counted down to −12 eV, or −17 for In 5s. A shell may have gaps between its marks, so its centre is a mean and needn't be a level. Weight in a distant band can pull a mark far out, and the centre too.", "The shares of the highest filled and the lowest empty state are means over any states that are degenerate with them. Those within 0.3 eV can differ, since a flatter band nearby can outweigh that state.", "The rest of the states lies in shells that aren't named, such as most elements' outer s, or in no orbital, as between the atoms. Most metals' empty p shells aren't projected on, so their neighbours' counts and shares take in part of that weight.", "The empty d shell of Ca is projected on for the shares, and not for the counts.", "The d shell of Ca is wide enough to take in part of the neighbours' states, so its weight in the filled states can be too high.", "These states are calculated without spin–orbit coupling, which would split In 5p.", "The remaining notes are on the crystal's structure and ground state.", "r²SCAN+rVV10 can choose the wrong magnetic order, or give one to a crystal that really has none."], "caution": "The crystal's structure or ground state is in some doubt; see the notes after the results.", "values": {"filled_shells": {"In 5s": {"electrons_per_atom": 1.7, "centre_eV": -4.84, "lower_mark_eV": -5.6, "upper_mark_eV": -3.2}, "In 5p": {"electrons_per_atom": 3.3, "centre_eV": -0.7, "lower_mark_eV": -1.9, "upper_mark_eV": -0.2}, "N 2p": {"electrons_per_atom": 4.9, "centre_eV": -2.33, "lower_mark_eV": -2.7, "upper_mark_eV": -1.6}, "S 3p": {"electrons_per_atom": 5.4, "centre_eV": -3.97, "lower_mark_eV": -4.4, "upper_mark_eV": -2.7}}, "shares_within_0.3_eV_of_the_valence_band_top_percent": {"In 5p": 53, "Ca 3d": 36, "N 2p": 2, "S 3p": 1, "In 5s": 1, "the rest": 7}, "shares_within_0.3_eV_of_the_conduction_band_bottom_percent": {"In 5p": 48, "Ca 3d": 46, "In 5s": 1, "N 2p": 1, "the rest": 5}, "shares_of_the_highest_filled_state_percent": {"In 5p": 58, "Ca 3d": 23, "In 5s": 10, "S 3p": 1, "the rest": 9}, "shares_of_the_lowest_empty_state_percent": {"In 5p": 50, "Ca 3d": 31, "In 5s": 9, "the rest": 10}}, "structure": {"cell": {"a": 10.226}, "sites": [["Ca", "24e", 0.2342, 0, 0], ["In", "8c", 0.25, 0.25, 0.25], ["N", "4a", 0, 0, 0], ["S", "4b", 0.5, 0.5, 0.5]], "relaxed_in": "r²SCAN+rVV10", "starting_structure": "a calculated one from the Alexandria database"}, "ground_state": {"method": "r²SCAN+rVV10", "program": "our DFT code", "energy_above_hull_meV_per_atom": 47, "magnetic_order": "antiferromagnetic"}, "notes_on_the_results": {"notes": ["The remaining notes are on the crystal's structure and ground state.", "In its magnetic order, a distortion strains the crystal by up to 0.3% and shifts atoms by up to 0.01 Å, which is averaged out in the structure that is given.", "In r²SCAN+rVV10, a gap as narrow as this crystal's is often half the real one, or less."]}, "run_times": {"this_property": ["Our DFT code, r²SCAN+rVV10 single point with density of states, 2 runs (20 atoms, 5×5×5 k-mesh, 9×9×9 k-mesh for the density of states, spin-polarised): 74 to 83 s each on 16 vCPUs (AMD EPYC).", "Of these, the runs added for the analysis of the shells (methods run: r²SCAN+rVV10) used 20 vCPU-minutes.", "Of these, the runs added for the analysis of the band edges (methods run: r²SCAN+rVV10) used 22 vCPU-minutes.", "A calculation may also rest on runs that weren't added for it."]}}